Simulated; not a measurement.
{"formula": "FeRh12Ir3", "space_group": "P4/mmm", "property": "magnetic ground state among collinear orders", "method": {"name": "r²SCAN", "program": "dft", "known_error": "On metals of V to Ni other than oxides and halides in our tests, it told rightly whether a magnet has a net moment or is an antiferromagnet in 82 of 96, made strong magnets' net moments 14% too large on average, and gave moments to 13 of 22 that have no magnetic order. Its competing phases and elements may have used any of our builds. Put on one zero, their energies agreed within 0.13 meV per atom in nine of ten, but about one magnetic run in fifty ended in another state."}, "notes": ["The moments are spins alone, and a site's is that within a sphere whose radius is about 0.4 of its atom's shortest bond.", "A label such as Rh4 counts that element's sites, in the structure's order.", "The values with spin–orbit coupling rest on a further run, with no atom moved and the spins started along c. All the others leave it out.", "r²SCAN puts the magnetic metals Cr, Fe and Co too low in energy beside many of their compounds, so one that has been made can seem unstable, most of all where that element is among its competing phases.", "Plain r²SCAN's moments in the antiferromagnetic metals that we tested were about right where the measured ones are large, but 1 to 2 μB too high where those are about 2 μB or less. Plain r²SCAN also gives moments, small or large, to many metals that have no magnetic order."], "caution": "Some of these results are doubtful; see the notes after them.", "values": {"magnetic_order": "antiferromagnetic", "kind_of_order_is_decided_in_this_method": true, "net_moment_μB_per_formula_unit": 0.0, "site_moments_μB": {"Fe": [3.39, -3.39], "Rh4": [0.07, -0.07, 0.0], "Rh5": [0.06, -0.06, 0.0]}, "with_spin_orbit": {"sizes_of_spin_moments_μB": {"Fe": 3.39}}, "without_it_on_the_same_k_points": {"sizes_of_spin_moments_μB": {"Fe": 3.39}}, "list_of_orders": [{"order": "the ground state's order (spins opposed in half of the Fe–Fe pairs at 3.81 Å and all at 15.19 Å)", "energy_meV_per_magnetic_atom": -16.2}, {"order": "spins opposed in half of the Fe–Fe pairs at 3.81 Å and none at 15.19 Å", "energy_meV_per_magnetic_atom": -0.5}, {"order": "parallel spins", "energy_meV_per_magnetic_atom": 0}, {"order": "spins opposed in none of the Fe–Fe pairs at 3.81 Å and all at 15.19 Å", "energy_meV_per_magnetic_atom": 2.1}, {"order": "spins opposed in all of the Fe–Fe pairs at 3.81 Å and all at 15.19 Å", "energy_meV_per_magnetic_atom": 83}]}, "structure": {"cell": {"a": 3.801, "c": 15.213}, "sites": [["Fe", "1a", 0, 0, 0], ["Rh", "1c", 0.5, 0.5, 0], ["Rh", "1d", 0.5, 0.5, 0.5], ["Rh", "2h", 0.5, 0.5, 0.2493], ["Rh", "4i", 0, 0.5, 0.1242], ["Rh", "4i", 0, 0.5, 0.3742], ["Ir", "1b", 0, 0, 0.5], ["Ir", "2g", 0, 0, 0.2492]], "relaxed_in": "r²SCAN", "starting_structure": "a calculated one from the Alexandria database"}, "ground_state": {"method": "r²SCAN", "program": "dft", "energy_above_hull_meV_per_atom": 20}, "notes_on_the_results": {"notes": ["By their coarse meshes of k-points, the list's energies can be several meV off.", "Spins are opposed in half of the Fe–Fe pairs at 3.80 Å and in all at 5.38 Å. The spins form alternating (101) layers, 3.7 Å apart.", "This is the lowest state found from eight collinear starts. The list's distances and energies, per Fe, are from rougher runs with fewer k-points, on the structure relaxed from parallel spins. With the two compared states relaxed and with the full k-points, this state lies 19.4 meV per Fe below parallel spins. The list leaves out further states, from +85 up."]}}